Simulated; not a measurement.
{"formula": "Y5Mo2O12", "space_group": "C2/m", "property": "a calculation that gave no result", "of": {"calculation": "a core-hole calculation", "settings": {"element": "Mo", "functional": "r2scan+u"}}, "method": {"name": "a core-hole calculation in r²SCAN+U, for the crystal as relaxed in r²SCAN+U (U = 2.7 eV on Mo)", "program": "dft"}, "notes": ["The remaining notes are on the crystal's structure and ground state.", "r²SCAN+U can choose the wrong magnetic order, or give one to a crystal that really has none."], "caution": "The crystal's structure or ground state is in some doubt; see the notes after the results.", "structure": {"cell": {"a": 12.273, "b": 5.713, "c": 7.51, "beta": 108.03}, "sites": [["Y", "2a", 0, 0, 0], ["Y", "4i", 0.3056, 0, 0.1397], ["Y", "4i", 0.3148, 0, 0.6776], ["Mo", "4h", 0, 0.2171, 0.5], ["O", "4i", 0.0004, 0, 0.2953], ["O", "4i", 0.4993, 0, 0.3188], ["O", "8j", 0.1549, 0.2521, 0.0752], ["O", "8j", 0.1632, 0.2552, 0.5823]], "relaxed_in": "r²SCAN+U (U = 2.7 eV on Mo)", "starting_structure": "a measured one from the Crystallography Open Database"}, "ground_state": {"method": "r²SCAN+U", "program": "dft", "energy_above_hull_meV_per_atom": 0, "magnetic_order": "ferromagnetic", "kind_of_order_is_decided_in_this_method": false}, "notes_on_the_results": {"notes": ["The DFT code gave no binding energy, since with the hole the supercell's moments or occupations changed by more than it allows for a hole.", "The remaining notes are on the crystal's structure and ground state.", "The magnetic order is undecided, since the lowest states are too close to rank with confidence.", "The gap depends on the order: in r²SCAN+U and on the same k-points, another state, with opposed spins and no net moment, has a gap that is 0.05 eV wider.", "Where a spin is spread over several atoms, as here, the gap in r²SCAN+U was mostly from a tenth to nearly all of HSE06's in our tests."]}, "run_times": {"this_calculation": ["r²SCAN+U single point (19 atoms, 36 k-points, spin-polarised): 15 s on 4 vCPUs (AMD EPYC).", "PBEsol+U DFPT permittivity and Born charges with their ground state (19 atoms, 135 k-points, 240-point k-mesh for the field's response in a reduced basis, spin-polarised): 5.2 min on 16 vCPUs (AMD EPYC).", "pydefect, image-charge correction: 2 s on 4 vCPUs (Intel Xeon).", "r²SCAN+U ΔSCF core-level binding energy from a ground state and a core-hole run, with its final state rejected (76 atoms, 9 k-points, spin-polarised): 3.0 min on 16 vCPUs (AMD EPYC).", "Together these used 2.2 vCPU-hours."]}}